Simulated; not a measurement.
{"formula": "Y3O3Te", "space_group": "R-3", "property": "band gap", "method": {"name": "HSE06, without phonons or spin–orbit coupling, but for the values that name the coupling", "program": "dft", "known_error": "In our tests on 27 semiconductors to which it gave under 1 eV, HSE06 missed the measured gap by 0.2 eV on average."}, "notes": ["HSE06's band edges were sought on its k-mesh, at points where the ground state's bands lie at or near their edges, and where its own levels pointed to a narrower gap. So a place that symmetry doesn't fix is usually taken from those bands, and is only rough.", "The change that spin–orbit coupling makes to the gap is from HSE06 made self-consistent with it.", "Coordinates of k are in the reciprocal axes of the conventional cell."], "structure": {"cell": {"a": 6.654, "c": 21.506}, "sites": [["Y", "18f", 0.0006, 0.3277, 0.1011], ["O", "18f", 0.0009, 0.3354, 0.8735], ["Te", "6c", 0, 0, 0.3333]], "relaxed_in": "r²SCAN", "starting_structure": "a calculated one from the Alexandria database"}, "values": {"band_gap_eV": 0.44, "gap_type": "indirect", "valence_top_at": "zone-boundary point k = (0.5, 0, 0.5)", "conduction_bottom_at": "zone-boundary point k = (0, 0, 1.5)", "least_direct_gap_eV": 1.12, "least_direct_gap_at": "near k = (0.12, −0.08, 1.48)", "band_gap_with_spin_orbit_eV": 0.44, "least_direct_gap_with_spin_orbit_eV": 1.12}, "ground_state": {"method": "r²SCAN", "program": "dft", "energy_above_hull_meV_per_atom": 107, "band_gap_eV": 0.15, "band_gap_with_spin_orbit_eV": 0.15, "magnetic_order": "none"}, "run_times": {"this_property": ["HSE06 single point with band energies, 2 runs (14 atoms): 12 s (16 k-points, bands at 3 k-points) and 33 s (4×4×4 k-mesh, bands at 2 k-points) on 16 vCPUs (AMD EPYC).", "HSE06+SOC single point with band energies (14 atoms, 16 k-points, bands at 3 k-points): 80 s on 16 vCPUs (AMD EPYC).", "Together these used 33 vCPU-minutes."]}}